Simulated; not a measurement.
{"material": "amorphous Ni₅₄N₂₇Zr₁₉", "nominal_atomic_percent": {"N": 27.0, "Ni": 54.0, "Zr": 19.0}, "how_its_cells_were_made": "The learned potential PET-MAD-S 1.6 cooled 6 melts of about 100 atoms (starting temperature 2800 to 3300 K) at 62 to 74 K/ps, with its pressure corrected to DFT's, to 45% of their starting temperature, and then to 300 K in a few ps. VASP, in r²SCAN at one k-point, without spin, then relaxed each glass's atoms and volume at 0 K. Springs keep nitrogen atoms from pairing while a cell is hot, so a real melt might lose that nitrogen as gas. So fast a quench leaves more disorder than a real glass has, and the composition may really crystallise or unmix.", "caution": "Some of these results are doubtful; see the notes after them.", "cell": "Number 3 of 6. One cell's values scatter about the glass's.", "atoms_in_the_cell": {"N": 26, "Ni": 53, "Zr": 19}, "structure": {"method": "A learned potential's quench, relaxed in r²SCAN by VASP.", "cubic_cell_side_angstrom": 10.511, "positions_angstrom": {"N": [[8.09, 3.28, 9.81], [10.18, 4.61, 0.52], [0.01, 2.11, 2.36], [7.61, 9.45, 2.56], [9.16, 8.53, 4.85], [0.41, 0.42, 8.36], [8.92, 4.25, 3.36], [8.67, 0.42, 10.4], [2.96, 3.52, 6.49], [9.04, 0.73, 4.47], [6.08, 2.5, 5.12], [1.61, 8.83, 9.59], [3.43, 2.93, 9.28], [8.88, 8.77, 7.97], [10.28, 8.29, 1.14], [6.33, 0.81, 8.29], [0.66, 3.18, 8.45], [8.86, 2.63, 6.62], [0.91, 8.4, 6.41], [7.42, 2.1, 2.02], [7.25, 5.78, 5.83], [9.85, 5.76, 7.5], [1.03, 4.35, 4.66], [7.22, 6.28, 2.29], [2.14, 5.47, 8.48], [1.41, 1.09, 5.65]], "Ni": [[4.71, 3.83, 10.39], [4.87, 1.94, 8.59], [1.68, 0.14, 9.94], [6.23, 8.01, 2.62], [0.35, 7.67, 4.78], [5.64, 7.9, 0.16], [3.85, 4.98, 5.26], [7.74, 6.83, 0.56], [0.57, 9.59, 2.16], [5.44, 0.25, 6.76], [5.67, 2.83, 1.8], [6.18, 8.45, 6.97], [7.35, 9.45, 0.58], [3.19, 0.3, 5.79], [10.26, 6.45, 0.85], [1.65, 1.59, 1.83], [1.93, 5.95, 4.32], [6.04, 5.73, 9.83], [6.17, 7.05, 5.01], [2.44, 5.88, 1.95], [3.63, 6.25, 10.39], [3.85, 9.2, 7.44], [2.03, 8.03, 3.09], [4.18, 7.04, 6.37], [4.93, 3.33, 3.89], [4.04, 7.11, 3.94], [7.44, 7.89, 8.97], [4.82, 9.09, 5.2], [3.42, 1.7, 0.18], [3.29, 3.54, 1.97], [1.65, 7.87, 0.67], [3.9, 7.86, 1.62], [5.64, 9.74, 9.06], [6.18, 4.28, 5.84], [9.94, 5.35, 4.54], [5.22, 0.94, 4.51], [4.82, 7.35, 8.59], [7.73, 10.18, 7.69], [3.98, 1.32, 2.51], [4.93, 10.15, 0.75], [7.08, 2.06, 7.06], [3.45, 8.86, 9.85], [7.6, 5.5, 3.99], [0.35, 1.17, 3.99], [6.42, 6.07, 7.47], [6.74, 3.87, 8.57], [2.32, 10.41, 3.67], [2.75, 10.05, 1.39], [6.35, 0.46, 2.47], [4.44, 9.58, 3.07], [2.51, 8.5, 5.43], [8.47, 4.5, 6.67], [4.56, 2.54, 6.21]], "Zr": [[9.88, 9.36, 9.71], [8.92, 5.27, 9.3], [7.51, 9.81, 4.72], [2.44, 2.71, 4.56], [8.05, 4.18, 1.44], [8.76, 7.27, 6.51], [1.73, 4.18, 10.08], [6.87, 1.59, 10.37], [10.38, 10.21, 6.28], [0.45, 4.14, 2.51], [1.96, 7.5, 8.0], [2.12, 1.71, 7.81], [0.93, 4.54, 6.86], [9.0, 0.65, 2.06], [5.14, 5.57, 2.1], [8.94, 7.74, 2.83], [8.18, 2.63, 4.56], [4.07, 4.69, 7.93], [9.44, 2.03, 8.55]]}}, "density": {"method": "The volume that VASP's r²SCAN gave after the learned potential's quench.", "known_error": "Against 31 measured amorphous metals it was 3% high on average, and its root-mean-square error in a change was 9%.", "g_per_cm3": 7.45}, "resistivity": {"method": "Calculated by the Kubo–Greenwood formula, in r²SCAN without spin, by our plane-wave PAW DFT code, at 500 eV on a shifted 3×3×3 mesh. The formula's delta function is broadened to a half-width of 0.1 eV at 1/e of its height. The conductivity is averaged over the axes. The structure is VASP's relaxed one, with no thermal motion, so the temperature enters only by the Fermi function. Spin–orbit coupling, localisation beyond the cell, and a real sample's impurities, voids and surfaces are left out.", "known_error": "It narrowly missed our bar on 93 measured amorphous metals with under 40% of Mn, Fe and Co. It was about 10% low on average, and the root-mean-square error of the logarithm was 26% (32% among films), against 53% for one constant. By a split made afterwards, the 71 that are based on transition metals give 21% against 28%, with 83% of clearly different pairs in the right order, where our bar is 85%. All ten that measure over 300 µΩ cm came out at 0.4 to 0.7 of that. Only one of the 93 held nitrogen, and none was a boride or phosphide of an early transition metal.", "cautions": ["Some of these results are doubtful; see the notes after them."], "at_300_k_microohm_cm": 249.0, "at_other_broadenings_microohm_cm": {"0.05 eV": 261.0, "0.2 eV": 239.0, "0.4 eV": 220.0}, "notes_on_the_results": {"cautions": ["In this cell, the program found no broadening at which the conductivity is level at 300 K.", "The ten checked alloys that were calculated at over 200 µΩ cm came out at 0.5 to 1.4 of their measured values, and mostly too low."]}}, "density_of_states": {"method": "Our sums over the same levels, in r²SCAN without spin, by our plane-wave PAW DFT code, each broadened by exp(−x²/s²) with s = 0.15 eV, and counting both spins.", "known_error": "It wasn't checked against measurements. A measured Sommerfeld coefficient is larger than the bare one, by the electrons' coupling to vibrations and spins.", "at_the_fermi_level_per_ev_and_atom": 0.77}, "notes_on_the_results": {"caution": ["Some or all of this alloy's cells have partly unmixed, into domains about as wide as a cell. So the values can depend on the cell's size, and needn't be a uniform glass's."]}, "run_times": ["r²SCAN ground state and Kubo–Greenwood sums in our DFT code (98 atoms): 210 s on 16 vCPUs (AMD EPYC)."]}